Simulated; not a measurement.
{"formula": "MoCr2B4", "space_group": "Immm", "property": "magnetocrystalline anisotropy and orbital moments", "method": {"name": "r²SCAN with spin–orbit coupling, in the projected form, by second variation, summed by tetrahedra", "program": "dft", "known_error": "On 20 ferromagnetic metals in our tests, given their measured structures and orders, it had the measured easy direction for 16 and the anisotropy constant within a factor of two for 10, but another order can reverse its sign. r²SCAN has no unique form for spins that can tilt. On 60 random magnets with small cells, in the DFT code but with smearing, older PAW data and coarser k-meshes, the spin–orbit part in its multicollinear form, which we trust less, differed from the projected form's by a median of 21%, and had the other sign for 6. In the projected form, second variation came within 10% of self-consistent runs for 56 of the 58 of those that had both."}, "notes": ["In the calculated order, spins are opposed in half of the Cr–Cr pairs at 2.74 Å and in all at 2.97 Å. The real crystal's pattern can be another.", "The anisotropy is for 0 K, and includes the dipolar energy. We haven't tested the orbital moments against measurements.", "An element's sites are numbered as they come in the structure.", "The remaining notes are on the crystal's structure and ground state.", "r²SCAN puts the magnetic metals Cr, Fe and Co too low in energy beside many of their compounds, so one that has been made can seem unstable, most of all where that element is among its competing phases.", "r²SCAN can give a metal moments that are too large, or that the real one lacks, and can choose the wrong order."], "values": {"anisotropy_constant_MJ_per_m3": 0.065, "anisotropy_energy_meV_per_magnetic_atom": 0.012, "easy_axis": "[0.83 0 1]", "hard_axis": "[1 0 −0.04]", "direction_is_clear_of_the_k_point_error": true, "orbital_moments_μB": {"spins along [0.83 0 1]": {"Mo": -0.001, "Cr": -0.003}, "spins along b": {"Mo": -0.002, "Cr": 0.0}}}, "structure": {"cell": {"a": 2.974, "b": 3.147, "c": 13.049}, "sites": [["Mo", "2a", 0, 0, 0], ["Cr", "4j", 0.5, 0, 0.1857], ["B", "4i", 0, 0, 0.4294], ["B", "4j", 0.5, 0, 0.3557]], "relaxed_in": "r²SCAN", "starting_structure": "a calculated one from the Alexandria database"}, "ground_state": {"method": "r²SCAN", "program": "dft", "energy_above_hull_meV_per_atom": 22, "magnetic_order": "antiferromagnetic"}, "notes_on_the_results": {"notes": ["Spin–orbit coupling is added to the collinear state by second variation. In r²SCAN the spin moments within atomic spheres are Mo ±0.07, Cr ±1.70, B1 ±0.03 μB.", "The easiest direction is [0.83 0 1]. Spins along b cost 0.0123 meV per magnetic atom more, and along [1 0 −0.04], the hardest, 0.0216. The barrier between the first two is K = 0.065 MJ/m³, to within about 0.014 from the k-points and how they are summed. The order has less symmetry than the crystal, and this is for the domain whose spins are reversed by the shortest step along [1 1 −1] and kept by that along [111].", "In meV per magnetic atom, the energy along b less that along [0.83 0 1] is made of +0.0271 from spin–orbit coupling in second variation with smearing, +0.0045 from removing the smearing and −0.0193 from the dipolar fields between the atoms (without a sample's shape). Half the change in each element's spin–orbit energy is Mo −0.0439, Cr +0.0695, B +0.0001. That splits what two elements cause together equally between them, and would add up to the first part if second order were exact.", "Orbital moments are means over a site's atoms, projected on orthogonalised (Löwdin) atomic orbitals, in second variation, and positive where parallel to the atom's spin.", "The dipolar part is summed over the spin density of the run without spin–orbit coupling. It leaves out each atom's field on itself, taking an atom to be all the points that lie nearest to it. With touching spheres as the atoms, it would be −0.0180 meV per magnetic atom, in place of −0.0193.", "In its projected form, r²SCAN sees the spin density only along the direction that is being tested, so a tilt of the spins away from that direction has no exchange field.", "The finest k-mesh has 3,072 points. The directions' energies are summed on it by tetrahedra, which have no smearing but converge more slowly with the k-mesh. The density, the spin and orbital moments and the elements' shares have a Gaussian smearing of 0.1 eV. The PAW data and the cutoff, of 528 eV, are the defaults of the DFT code."]}, "run_times": {"this_property": ["r²SCAN single point (14 atoms, 384 k-points, spin-polarised): 27 s on 4 vCPUs (Intel Xeon).", "NumPy and SciPy, dipolar sum over the spin density: 7 s on 4 vCPUs (Intel Xeon).", "r²SCAN single point with force-theorem magnetic anisotropy, continued from the converged state (14 atoms, 384 k-points, 3,072-point k-mesh for the non-self-consistent bands, spin-polarised): 7.6 min on 4 vCPUs (Intel Xeon).", "Together these used 33 vCPU-minutes."]}}